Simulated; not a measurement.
{"formula": "CsRbY2S4", "space_group": "P-6m2", "property": "orbital make-up of the electronic states", "method": {"name": "r²SCAN+rVV10, with Löwdin's projections of the states", "program": "our DFT code", "known_error": "In our tests on 61 crystals, our DFT code and VASP agreed within 0.05 eV on a centre and 1 point on a share nine times in ten, but another choice of orbitals often changes a share by 10 to 60% of itself, and typically moves a centre by 0.1 eV, or by 0.3 for an early metal's d and 0.7 for a metal's p."}, "notes": ["Our DFT code projects the states on free atoms' orbitals, made orthogonal by Löwdin's method, and our own script averages over energy, so counts and shares are approximate.", "A shell's centre is the mean energy of the middle 80% of its filled states, over all its element's atoms, and its marks are the means around their 10% and 90% points. Its count includes its share of the bonds, so a formally empty shell has one too.", "Energies are from the valence-band top, and states are counted down to −17 eV. A shell may have gaps between its marks, so its centre is a mean and needn't be a level. Weight in a distant band can pull a mark far out, and the centre too.", "The shares of the highest filled and the lowest empty state are means over any states that are degenerate with them. Those within 0.3 eV can differ, since a flatter band nearby can outweigh that state.", "The rest of the states lies in shells that aren't named, such as most elements' outer s, or in no orbital, as between the atoms. Most metals' empty p shells aren't projected on, so their neighbours' counts and shares take in part of that weight.", "The empty d shell of Cs isn't projected on, so the other atoms' shares take in part of that weight.", "The d shell of Y is wide enough to take in part of the neighbours' states, so its weight in the filled states can be too high.", "These states are calculated without spin–orbit coupling, which would split Cs 5p and Rb 4p.", "The remaining notes are on the crystal's structure and ground state.", "The gap in r²SCAN+rVV10 is typically 20 to 30% too narrow, by our tests."], "structure": {"cell": {"a": 4.051, "c": 15.622}, "sites": [["Cs", "1a", 0, 0, 0], ["Rb", "1d", "1/3", "2/3", 0.5], ["Y", "2i", "2/3", "1/3", 0.2566], ["S", "2g", 0, 0, 0.351], ["S", "2h", "1/3", "2/3", 0.1623]], "relaxed_in": "r²SCAN+rVV10", "starting_structure": "a calculated one from the Open Quantum Materials Database"}, "values": {"filled_shells": {"Cs 5p": {"electrons_per_atom": 5.9, "centre_eV": -7.91, "lower_mark_eV": -8.6, "upper_mark_eV": -7.5}, "Rb 4p": {"electrons_per_atom": 6.0, "centre_eV": -10.07, "lower_mark_eV": -10.8, "upper_mark_eV": -9.8}, "Y 4d": {"electrons_per_atom": 1.7, "centre_eV": null, "lower_mark_eV": null, "upper_mark_eV": -1.0}, "S 3p": {"electrons_per_atom": 5.0, "centre_eV": -1.33, "lower_mark_eV": -2.4, "upper_mark_eV": -0.4}}, "shares_within_0.3_eV_of_the_valence_band_top_percent": {"S 3p": 95, "Y 4d": 2, "the rest": 3}, "shares_within_0.3_eV_of_the_conduction_band_bottom_percent": {"Y 4d": 65, "S 3p": 6, "the rest": 29}, "shares_of_the_highest_filled_state_percent": {"S 3p": 98, "the rest": 2}, "shares_of_the_lowest_empty_state_percent": {"Y 4d": 65, "S 3p": 5, "the rest": 30}}, "ground_state": {"method": "r²SCAN+rVV10", "program": "our DFT code", "energy_above_hull_meV_per_atom": 0, "magnetic_order": "none"}, "notes_on_the_results": {"notes": ["Part of Y 4d lies far down, among the s bands, which pull its lower mark down to −11.1 eV, and can pull its centre too, which comes out at −2.69 eV, so neither is given as a value.", "The highest energy at which Cs 5p holds most of the states is −7.42 eV, and the next band begins 4.45 eV above that. The highest energy at which Rb 4p holds most of the states is −9.62 eV, and the next band begins 0.90 eV above that."]}, "run_times": {"this_property": ["Our DFT code, r²SCAN+rVV10 single point with density of states (8 atoms, 147 k-points, 1,024-point k-mesh for the density of states): 25 s on 16 vCPUs (Intel Xeon)."]}}